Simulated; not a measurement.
{"formula": "CaSe", "space_group": "Fm-3m", "property": "the electronic and static permittivities, Born charges and optical vibrations at Γ", "method": {"name": "the dielectric response, starting from the crystal as relaxed in HSE06+D3", "program": "our DFT code", "run_in": "HSE06+D3", "as_run": ["Our DFT code calculated the response to a field and the vibrations at Γ by perturbation theory in HSE06+D3, for the relaxed crystal."], "by_quantity": ["birefringence: HSE06+D3, of the electrons alone, at long wavelengths; in size", "refractive index: HSE06+D3, of the electrons alone, at long wavelengths"], "in_general": "Perturbation theory gives the electronic permittivity and, except in most magnets, the Born charges. Where it can't take the ground state's functional, another stands in. Harmonic vibrations give the ions' part. Against measurements, r²SCAN's electronic permittivity was typically 5% off (HSE06's 2%), at worst 31% high or 66% low, and the top frequency 3%. Across 120 crystals, r²SCAN's static permittivity was typically 4% off below 20, and 21% above. Our DFT code gives the electrons' response and force constants. A repeat uses VASP. Our own scripts take slopes where runs give only forces or Berry phases, impose symmetry and sum rules, find the modes, and apply Gonze and Lee's formulas."}, "notes": ["Our DFT code calculated the response to a field and the vibrations at Γ by perturbation theory in HSE06+D3, for the relaxed crystal."], "values": {"electronic_permittivity": 5.07, "static_permittivity": 10.0, "refractive_index": 2.252, "birefringence": 0, "lowest_optical_vibration_at_Γ_in_cm⁻¹": 199, "highest_vibration_at_Γ_without_the_longitudinal_shift_in_cm⁻¹": 199, "highest_vibration_at_Γ_with_the_longitudinal_shift_in_cm⁻¹": 279}, "structure": {"cell": {"a": 5.836}, "sites": [["Ca", "4a", 0, 0, 0], ["Se", "4b", 0.5, 0.5, 0.5]], "relaxed_in": "HSE06+D3", "starting_structure": "a measured one from the Crystallography Open Database"}, "notes_on_the_results": {"notes": ["Electronic permittivity ε∞, with the ions held: 5.07. Well below the gap and above the vibrations, the mean gives a refractive index of 2.252.", "Born charges in e, as means over directions: Ca +2.29, Se −2.29.", "Static permittivity, with the ions free and the cell held: 10.0. The ions' part comes from the vibration at 199 cm⁻¹, whose kinetic energy is 66% Ca and 34% Se.", "Optical vibrations at Γ, without the longitudinal shift, in cm⁻¹: 199* (×3). Those marked * are infrared-active. With the field that a long polar wave brings, the highest frequency in any direction is 279 cm⁻¹."]}, "run_times": {"this_calculation": ["Our DFT code, HSE06+D3 DFPT Γ-point phonons with their ground state (2 atoms, 6×6×6 k-mesh): 44 s on 16 vCPUs (Intel Xeon).", "Our DFT code, HSE06 single point (2 atoms, 4×4×4 k-mesh): 6 s on 16 vCPUs (Intel Xeon).", "Our DFT code, HSE06 DFPT permittivity and Born charges with their ground state (2 atoms, 4×4×4 k-mesh, 4×4×4 k-mesh for the field's response in a reduced basis, 3×3×3 k-mesh for the exact exchange in that response): 20 s on 16 vCPUs (Intel Xeon).", "Together these used 19 vCPU-minutes."]}}